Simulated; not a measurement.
{"formula": "Ca4IrGa12", "space_group": "Im-3m", "property": "relaxed structure and formation energy", "method": {"name": "r²SCAN", "program": "dft", "known_error": "On alloys and other crystals with few anions or none in our tests, it missed measured formation enthalpies by 0.05 eV per atom and volumes by 1.5% on average. Its competing phases and elements may have used any of our builds. Put on one zero, their energies agreed within 0.13 meV per atom in nine of ten, but about one magnetic run in fifty ended in another state."}, "notes": ["A learned potential took the relaxation's first steps, and DFT finished it. No distortion of lower symmetry was looked for, except any that an order of spins or orbitals brings, so the crystal may be unstable against one.", "The values with spin–orbit coupling rest on a further run, with no atom moved. All the others leave it out.", "The hull is built from a list of measured and predicted phases of these elements, in the same method. Most of those were relaxed by a learned potential and then loosely by DFT, which in a few left the potential's cell as it was.", "In our tests the cohesive energies of 22 transition metals missed by 0.4 eV per atom on average, and a compound carries its elements' errors in proportion.", "The states at the Fermi level are averaged over about 0.1 eV.", "A label such as Ga1 counts that element's sites, in the structure's order.", "The formation energy is relative to fcc Ca, fcc Ir and α-Ga.", "Our list of phases has no other structure of this formula, so none was compared."], "structure": {"cell": {"a": 8.665}, "sites": [["Ca", "8c", 0.25, 0.25, 0.25], ["Ir", "2a", 0, 0, 0], ["Ga", "12d", 0.25, 0, 0.5], ["Ga", "12e", 0.2905, 0, 0]], "relaxed_in": "r²SCAN", "before_relaxation": {"source": "a calculated one from the Alexandria database", "space_group": "Im-3m", "cell": {"a": 8.748}, "sites": [["Ca", "8c", 0.25, 0.25, 0.25], ["Ir", "2a", 0, 0, 0], ["Ga", "12d", 0.25, 0, 0.5], ["Ga", "12e", 0.29, 0, 0]]}}, "values": {"formation_energy_eV_per_atom": -0.434, "energy_above_hull_meV_per_atom": 113, "cohesive_energy_eV_per_atom": 3.35, "band_gap_eV": 0.0, "states_at_fermi_level_per_eV_per_atom": 0.5, "unenhanced_sommerfeld_coefficient_mJ_per_K2_per_mol_of_atoms": 1.17, "density_g_per_cm3": 6.07, "volume_Å3_per_atom": 19.13, "magnetic_order": "none", "formation_energy_with_spin_orbit_eV_per_atom": -0.432, "band_gap_with_spin_orbit_eV": 0.0, "states_at_fermi_level_with_spin_orbit_per_eV_per_atom": 0.5, "dimensions_of_bonding": 3, "is_polar": false, "nearest_neighbours_Å": {"Ir–Ga": 2.52, "Ga–Ga": 2.83, "Ca–Ga": 3.06}, "neighbours": {"Ca": "12 Ga (6 at 3.06 and 6 at 3.08 Å) [cuboctahedron]", "Ir": "6 Ga at 2.52 Å [octahedron]", "Ga1": "8 Ga (4 at 2.83 and 4 at 3.06 Å) and 4 Ca at 3.06 Å [cuboctahedron]", "Ga2": "1 Ir at 2.52 Å, 4 Ga at 2.83 Å and 4 Ca at 3.08 Å"}, "shortest_distances_of_other_pairs_Å": {"Ca–Ir": 3.75}, "lowest_mixture_of_other_formulas": [{"formula": "CaGa2", "space_group": "P6_3/mmc", "share_of_atoms": 0.382, "formation_energy_eV_per_atom": -0.601, "structure_is_from": "the Materials Project"}, {"formula": "CaGa4", "space_group": "I4/mmm", "share_of_atoms": 0.343, "formation_energy_eV_per_atom": -0.422, "structure_is_from": "the Materials Project"}, {"formula": "Ca2Ir3Ga9", "space_group": "Cmcm", "share_of_atoms": 0.275, "formation_energy_eV_per_atom": -0.627, "structure_is_by_analogy": true}], "energy_above_that_mixture_meV_per_atom": 113}, "notes_on_the_results": {"notes": ["No moments survive from a start with parallel spins."]}, "run_times": {"relaxation_and_ground_state": ["The learned potential PET-MAD, first guess at the structure, which DFT may not use (17 atoms): 9 s on 4 vCPUs (AMD EPYC).", "r²SCAN single point, 4 runs (17 atoms): from 5 s (5×5×5 k-mesh, light settings) to 20 s (3×3×3 k-mesh, spin-polarised) on 4 vCPUs, summing to 42 s.", "r²SCAN relaxation (17 atoms, 5×5×5 k-mesh, 5 steps): 8 s on 16 vCPUs (Intel Xeon).", "r²SCAN single point with band energies (17 atoms, 6×6×6 k-mesh, bands at 47 k-points): 16 s on 16 vCPUs (Intel Xeon).", "r²SCAN single point with density of states (17 atoms, 4×4×4 k-mesh, 8×8×8 k-mesh for the density of states): 62 s on 4 vCPUs (Intel Xeon).", "r²SCAN+SOC single point with density of states (17 atoms, 4×4×4 k-mesh, 8×8×8 k-mesh for the density of states): 34 s on 16 vCPUs (Intel Xeon).", "Together these used 23 vCPU-minutes."]}}